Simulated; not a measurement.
{"formula": "MoNi5Pt6", "space_group": "Cmmm", "property": "Bader charges", "method": {"name": "r²SCAN, with Bader's analysis of the density", "program": "our DFT code", "known_error": "In our tests on over 100 crystals, our DFT code's and VASP's mean charges of an element differed by 0.01 e in the median, and by about 0.3 e at most, in perchlorates, where our DFT code's match a calculation with all the electrons."}, "notes": ["Sites are numbered by element in the order of the structure's list, and are given only where an element's atoms differ by 0.05 e or more.", "A Bader charge is not an oxidation state: in a salt it's usually smaller, and in an alloy it also counts how the atoms share the space.", "Our own script averages the atoms' charges, and gives any maximum of the density on a bond between two like atoms of a non-metal or metalloid to those atoms.", "Electrons between the atoms, as in an electride, count as an atom's unless the density has a maximum there.", "The values leave out spin–orbit coupling.", "The remaining notes are on the crystal's structure and ground state.", "r²SCAN can give a metal moments that are too large, or that the real one lacks, and can choose the wrong order."], "values": {"mean_charges_e": {"Mo": 1.24, "Ni": 0.34, "Pt": -0.49}, "charges_of_unlike_sites_e": {"Ni1": 0.38, "Ni2": 0.27, "Ni3": 0.38}, "mean_basin_volumes_Å3": {"Mo": 11.8, "Ni": 10.2, "Pt": 16.4}}, "structure": {"cell": {"a": 3.821, "b": 11.468, "c": 7.358}, "sites": [["Mo", "2a", 0, 0, 0], ["Ni", "2d", 0, 0, 0.5], ["Ni", "4i", 0, 0.3372, 0], ["Ni", "4j", 0, 0.3377, 0.5], ["Pt", "4l", 0, 0.5, 0.2489], ["Pt", "8n", 0, 0.168, 0.2532]], "relaxed_in": "r²SCAN", "starting_structure": "a calculated one from the Open Quantum Materials Database"}, "ground_state": {"method": "r²SCAN", "program": "our DFT code", "energy_above_hull_meV_per_atom": 13, "magnetic_order": "ferromagnetic"}, "run_times": {"this_property": ["Our DFT code, r²SCAN single point with Bader charges (12 atoms, 600 k-points, spin-polarised): 74 s on 16 vCPUs (AMD EPYC)."]}}